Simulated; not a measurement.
{"formula": "NaTa3N5", "space_group": "Cmcm", "property": "Bader charges", "method": {"name": "r²SCAN, with Bader's analysis of the density", "program": "our DFT code", "known_error": "In our tests on over 100 crystals, our DFT code's and VASP's mean charges of an element differed by 0.01 e in the median, and by about 0.3 e at most, in perchlorates, where our DFT code's match a calculation with all the electrons."}, "notes": ["Sites are numbered by element in the order of the structure's list, and are given only where an element's atoms differ by 0.05 e or more.", "A Bader charge is not an oxidation state: in a salt it's usually smaller, and in an alloy it also counts how the atoms share the space.", "Our own script averages the atoms' charges, and gives any maximum of the density on a bond between two like atoms of a non-metal or metalloid to those atoms.", "Electrons between the atoms, as in an electride, count as an atom's unless the density has a maximum there.", "The values leave out spin–orbit coupling."], "values": {"mean_charges_e": {"Na": 0.85, "Ta": 2.53, "N": -1.69}, "charges_of_unlike_sites_e": {"Ta1": 2.58, "Ta2": 2.51, "N1": -1.72, "N2": -1.73, "N3": -1.63}, "mean_basin_volumes_Å3": {"Na": 7.2, "Ta": 10.3, "N": 13.6}}, "structure": {"cell": {"a": 4.003, "b": 10.2, "c": 10.366}, "sites": [["Na", "4c", 0, 0.0061, 0.25], ["Ta", "4c", 0, 0.2983, 0.25], ["Ta", "8f", 0, 0.3597, 0.547], ["N", "4c", 0, 0.7525, 0.25], ["N", "8f", 0, 0.1805, 0.0792], ["N", "8f", 0, 0.455, 0.1211]], "relaxed_in": "r²SCAN", "starting_structure": "a measured one from the Crystallography Open Database"}, "ground_state": {"method": "r²SCAN", "program": "our DFT code", "energy_above_hull_meV_per_atom": 42, "magnetic_order": "none"}, "run_times": {"this_property": ["Our DFT code, r²SCAN single point with Bader charges (18 atoms, 432 k-points): 14 s on 16 vCPUs (AMD EPYC)."]}}